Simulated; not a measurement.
{"formula": "SrAu2In", "space_group": "P6_3/mmc", "property": "Bader charges", "method": {"name": "r²SCAN, with Bader's analysis of the density", "program": "our DFT code", "known_error": "In our tests on over 100 crystals, our DFT code's and VASP's mean charges of an element differed by 0.01 e in the median, and by about 0.3 e at most, in perchlorates, where our DFT code's match a calculation with all the electrons."}, "notes": ["A Bader charge is not an oxidation state: in a salt it's usually smaller, and in an alloy it also counts how the atoms share the space.", "Our own script averages the atoms' charges, and gives any maximum of the density on a bond between two like atoms of a non-metal or metalloid to those atoms.", "Electrons between the atoms, as in an electride, count as an atom's unless the density has a maximum there.", "The values leave out spin–orbit coupling."], "structure": {"cell": {"a": 4.772, "c": 10.056}, "sites": [["Sr", "2c", "1/3", "2/3", 0.25], ["Au", "4f", "1/3", "2/3", 0.5721], ["In", "2a", 0, 0, 0]], "relaxed_in": "r²SCAN", "starting_structure": "a calculated one from the Alexandria database"}, "values": {"mean_charges_e": {"Sr": 1.44, "Au": -0.94, "In": 0.43}, "mean_basin_volumes_Å3": {"Sr": 19.1, "Au": 28.3, "In": 23.5}}, "ground_state": {"method": "r²SCAN", "program": "our DFT code", "energy_above_hull_meV_per_atom": 57, "magnetic_order": "none"}, "run_times": {"this_property": ["Our DFT code, r²SCAN single point with Bader charges (8 atoms, 605 k-points): 19 s on 4 vCPUs (AMD EPYC)."]}}